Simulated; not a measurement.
{"formula": "C8H14", "space_group": "P2_1/c", "property": "electric field gradients and quadrupole couplings", "method": {"name": "r²SCAN+rVV10", "program": "dft", "known_error": "In our tests on 74 crystals, 83 quadrupole couplings of various elements lay typically 10% from the measured ones, and within 25% four times in five, though small ones can be far off."}, "notes": ["The gradients are for atoms at rest. Vzz is the tensor's principal value of largest size. A coupling is the size of eQVzz/h, for the isotope's tabulated quadrupole moment Q (Stone, IAEA, INDC(NDS)-0833, 2021). A site's number counts its element's sites in the structure's order.", "Our tests had no ²H. Where water or a CH₃, NH₃ or NH₄ group turns, a measured coupling is an average, and can be far smaller.", "The remaining notes are on the crystal's structure and ground state.", "In a crystal of molecules, the gap in r²SCAN+rVV10 was typically 35 to 45% narrower than by G₀W₀ in our tests."], "structure": {"cell": {"a": 9.213, "b": 4.808, "c": 8.303, "beta": 100.3}, "sites": [["C", "4e", 0.0401, 0.067, 0.4375], ["C", "4e", 0.1947, 0.5533, 0.9418], ["C", "4e", 0.2743, 0.0898, 0.3238], ["C", "4e", 0.3941, 0.2456, 0.3672], ["H", "4e", 0.0256, 0.5419, 0.1855], ["H", "4e", 0.0491, 0.2082, 0.9601], ["H", "4e", 0.1849, 0.7761, 0.913], ["H", "4e", 0.2269, 0.0665, 0.1944], ["H", "4e", 0.2587, 0.536, 0.066], ["H", "4e", 0.4441, 0.2299, 0.9951], ["H", "4e", 0.4478, 0.1489, 0.7783]], "relaxed_in": "r²SCAN+rVV10", "starting_structure": "a measured one from the Crystallography Open Database"}, "values": {"sites": {"C1": {"Vzz_1e21_V_per_m2": -0.45, "asymmetry": 0.75}, "C2": {"Vzz_1e21_V_per_m2": -0.59, "asymmetry": 0.33}, "C3": {"Vzz_1e21_V_per_m2": 3.12, "asymmetry": 0.53}, "C4": {"Vzz_1e21_V_per_m2": 2.65, "asymmetry": 0.43}, "H1": {"Vzz_1e21_V_per_m2": 2.71, "asymmetry": 0.02, "Vzz_axis": "towards a neighbouring C", "isotope": "2H", "quadrupole_coupling_size_MHz": 0.187, "highest_NQR_line_MHz": 0.142}, "H2": {"Vzz_1e21_V_per_m2": 2.73, "asymmetry": 0.02, "Vzz_axis": "towards a neighbouring C", "isotope": "2H", "quadrupole_coupling_size_MHz": 0.188, "highest_NQR_line_MHz": 0.142}, "H3": {"Vzz_1e21_V_per_m2": 2.69, "asymmetry": 0.01, "Vzz_axis": "towards a neighbouring C", "isotope": "2H", "quadrupole_coupling_size_MHz": 0.186, "highest_NQR_line_MHz": 0.14}, "H4": {"Vzz_1e21_V_per_m2": 2.82, "asymmetry": 0.05, "Vzz_axis": "towards a neighbouring C", "isotope": "2H", "quadrupole_coupling_size_MHz": 0.195, "highest_NQR_line_MHz": 0.149}, "H5": {"Vzz_1e21_V_per_m2": 2.71, "asymmetry": 0.03, "Vzz_axis": "towards a neighbouring C", "isotope": "2H", "quadrupole_coupling_size_MHz": 0.187, "highest_NQR_line_MHz": 0.141}, "H6": {"Vzz_1e21_V_per_m2": 2.9, "asymmetry": 0.06, "Vzz_axis": "towards a neighbouring C", "isotope": "2H", "quadrupole_coupling_size_MHz": 0.2, "highest_NQR_line_MHz": 0.153}, "H7": {"Vzz_1e21_V_per_m2": 2.88, "asymmetry": 0.05, "Vzz_axis": "towards a neighbouring C", "isotope": "2H", "quadrupole_coupling_size_MHz": 0.199, "highest_NQR_line_MHz": 0.152}}}, "ground_state": {"method": "r²SCAN+rVV10", "program": "dft", "energy_above_hull_meV_per_atom": 130, "magnetic_order": "none"}, "notes_on_the_results": {"notes": ["The remaining notes are on the crystal's structure and ground state.", "Its volume ends 9% smaller than in the measured structure from which it began. The calculation leaves out thermal and zero-point expansion."]}, "run_times": {"this_property": ["r²SCAN+rVV10 single point with electric field gradients (44 atoms, 100 k-points): 10 s on 16 vCPUs (AMD EPYC)."]}}